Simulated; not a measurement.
{"formula": "RbNb2PSe10", "space_group": "Pc", "property": "refractive index and optical absorption", "method": {"name": "r²SCAN+rVV10 by independent particles, moved to HSE06's gap, without excitons, local fields, phonons or spin–orbit coupling", "program": "dft", "known_error": "In our tests on 54 crystals with direct gaps over 1.2 eV, it missed the refractive index measured below the gap by 3% on average, while Abbe numbers were about a quarter too high, and absorption near the edge was often only half the measured."}, "notes": ["The onsets share the error of HSE06's gap. In our tests on 150 semiconductors to which it gave 1 to 4 eV, HSE06 missed the measured gap by 0.3 eV on average, and was up to about 1 eV too narrow in ionic ones.", "Coordinates of k are in the reciprocal axes of the conventional cell.", "The remaining notes are on the crystal's structure and ground state.", "The gap in r²SCAN+rVV10 is typically 20 to 30% too narrow, by our tests."], "caution": "Some of these results are doubtful; see the notes after them.", "values": {"refractive_index_at_long_wavelengths": 2.7, "electronic_permittivity": 7.28, "refractive_index_at_589_nm": 2.97, "refractive_index_at_589_nm_by_polarisation": {"nearly perpendicular to the bc plane": 2.76, "along b": 3.04, "at 7° from c": 3.11}, "birefringence_at_long_wavelengths": 0.248, "birefringence_at_589_nm": 0.349, "abbe_number": null, "onset_of_direct_absorption_at_1_per_μm_eV": 1.82, "onset_above_band_gap_eV": 0.05, "onset_of_direct_absorption_at_10_per_μm_eV": 2.88, "direct_absorption_at_589_nm_per_μm": 1.8, "efficiency_of_an_ideal_solar_cell_0.5_μm_thick_by_direct_absorption_percent": 23.6}, "structure": {"cell": {"a": 7.362, "b": 7.817, "c": 13.591, "beta": 106.35}, "sites": [["Rb", "2a", 0, 0.0159, 0], ["Nb", "2a", 0.4416, 0.4367, 0.2689], ["Nb", "2a", 0.4509, 0.4426, 0.9757], ["P", "2a", 0.5949, 0.0901, 0.1479], ["Se", "2a", 0.1828, 0.3579, 0.3588], ["Se", "2a", 0.1836, 0.3598, 0.8105], ["Se", "2a", 0.1858, 0.4416, 0.0834], ["Se", "2a", 0.384, 0.0955, 0.236], ["Se", "2a", 0.399, 0.3299, 0.6164], ["Se", "2a", 0.4612, 0.0848, 0.9795], ["Se", "2a", 0.6983, 0.3418, 0.4427], ["Se", "2a", 0.7073, 0.3578, 0.164], ["Se", "2a", 0.7199, 0.3827, 0.8832], ["Se", "2a", 0.8049, 0.1053, 0.7009]], "relaxed_in": "r²SCAN+rVV10", "starting_structure": "a measured one from the Crystallography Open Database"}, "ground_state": {"method": "r²SCAN+rVV10", "program": "dft", "energy_above_hull_meV_per_atom": 2, "magnetic_order": "none"}, "notes_on_the_results": {"notes": ["Every transition is moved up by 0.65 eV, which makes the least direct gap 1.80 eV, as in HSE06. The band gap in HSE06 is 1.77 eV, and without phonons nothing is absorbed between the two.", "The transition across r²SCAN+rVV10's least direct gap, at a point near k = (0.46, 0.33, −0.17), is weak: its Kane energy 2|p|²/m is 0.03 eV, as a mean over polarisations. The first transition at that point whose mean Kane energy is 1 eV or more lies 1.82 eV higher.", "Some polarisation reaches 1 per μm at 1.80 eV, and at 2.43 eV all of them do, a spread of 0.63 eV. The first polarisation lies along b and the last nearly perpendicular to the bc plane, 90° apart. In between, the strongest absorption falls back to 2.0 per μm, at 2.30 eV.", "Up to 9 eV, the mean ε₂, smoothed by 0.1 eV, has a peak of 9.6 at 4.3 eV.", "Light of 589 nm lies above the direct gap, so the index there is the real part of a complex one, which we haven't tested and which can change fast with the wavelength. The mean index rises by 0.2510 from 656 to 486 nm, for an Abbe number of 7.9, which doesn't count, since the crystal absorbs at or near those wavelengths.", "Sunlight (AM1.5G) offers 20.5 mA/cm² above the band gap of 1.77 eV, of which a film 500 nm thick on a mirror, with no reflection at its front, absorbs 17.5. With only the radiative loss of a perfect absorber with that gap, a film's efficiency would be 23.6%."]}, "run_times": {"this_property": ["HSE06 single point with band energies (28 atoms, 12 k-points, bands at 10 k-points): 1.7 min on 32 vCPUs (AMD EPYC).", "r²SCAN+rVV10 single point with independent-particle optics (28 atoms, 24 k-points, 12-point k-mesh for the optics, 354 bands, k·p interpolation between the k-points): 72 s on 16 vCPUs (AMD EPYC).", "r²SCAN+rVV10 single point with independent-particle optics (28 atoms, 24 k-points, 1 k-point for the optics, 63 empty bands): 62 s on 16 vCPUs (AMD EPYC).", "Together these used 91 vCPU-minutes."]}}